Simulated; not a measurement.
{"material": "amorphous SiO₂/largely crystalline HfO₂ with an oxide layer of B, at 3.6×10¹⁴ cations/cm²", "family": "thinner and thicker dipole layers between amorphous silica and largely crystalline hafnia", "design": {"dopant": "B", "codopant": null, "share": 50, "cations": 4}, "added_cations_1e14_per_cm2": {"B": 3.63}, "method": "Learned potentials made this structure. NEP89 quenched the two films, and PET-MAD relaxed them, and then, with every mass set to 25 u, melted the middle of the stack at 5000 K, held it at 3200 K for 4.5 ps, cooled it to 1400 K in 9 ps and then to 100 K, and relaxed it. r²SCAN at 500 eV (PAW, Γ point, dipole correction) then relaxed it for up to 12 steps, towards 0.12 eV/Å. Atoms tagged 0 stayed where the potentials put them, and those tagged 2 moved as one body. The undoped stacks' and crystalline oxides' values were calculated beforehand in the DFT code, with the same PAW files. A threshold shift is the vacuum step of a blank, which is the same stack with a layer of HfO₂, less this stack's. The blank's layer has as many cations as this one. What HSE06 adds to the blank is taken from a blank with eight. No cell was tested for whether bonds still join the silica to the hafnia.", "check_against_measurements": "At this dose the method failed its check. With La, Al and Y, mean shifts from the blank were 0.165 V off, where predicting no shift gives 0.166, though the three came out in the measured order. From the stack with no layer, which wasn't the check's zero, they were 0.05 V off. The measured values were interpolated or scaled from other doses, and the other elements and quantities are unchecked at this one. No measured shift was compared for B.", "limits": "There is no silicon channel, gate metal or fixed charge, and the layer was put at the interface by hand. The potentials have no explicit long-range electrostatics. PET-MAD's energies favour large dipoles more than r²SCAN's do, so it probably exaggerates differences between layers. The slab's free faces can set its gap. The melt's height is fixed by an assumed volume for each oxide, which the added thickness mostly repeats.", "note": "This is one small glass. Its step scatters from glass to glass by 0.6 to 1.2 V, depending on the layer, so only the mean of many is a prediction. A state's shares are as the DFT code divides it among the atoms, and another division would give other shares.", "zero_of_the_shifts": "The blank only adds HfO₂ to HfO₂, which should shift nothing, yet its vacuum step lies 0.21 ± 0.05 V from that of the stack with no layer, for an unknown cause. So the zero of these shifts is unsure by about that much, and those from the blank were mostly more negative than the measured ones. This layer's mean shift is negative from the blank and positive from the stack with no layer, so the calculation doesn't show which way it moves a threshold.", "threshold_shift_of_all_cells_V": {"mean": -0.098, "standard_error": 0.08, "cells": 127, "mean_from_the_stack_with_no_layer": 0.111}, "r2SCAN": {"vacuum_step_hafnia_less_silica_eV": 0.811, "slab_gap_eV": 3.181, "highest_filled_state_shares": {"O": 0.94, "Si": 0.0, "Hf": 0.05, "B": 0.0}, "lowest_empty_state_shares": {"O": 0.66, "Si": 0.34, "Hf": 0.0, "B": 0.0}, "threshold_shift_V": -2.185, "largest_force_left_eV_per_angstrom": 0.073, "dopants": {"B": {"effective_coordination_number": 2.94, "oxygen_bond_angstrom": 1.373, "share_of_its_oxygens_on_Si": 0.55, "share_of_its_oxygens_on_Hf": 0.45}}, "Si_O_Si_bridges": 41, "oxygens_on_one_Si": 13, "O_O_bonds": 0}, "structure_from_the_learned_potentials": {"cell_angstrom": [10.5, 10.5, 27.0], "elements": "O O O O Si O Si O O O O O Si O O Si Si Si O Si Si O O O Si O Si O O Si O O O Si O O O O O Si Si O O Si O O O O O Si Si O O O O O O Si Si O Si O O O Si Si O O Si O O Si O Hf Hf O O O O O O O O O O O O Hf O O Hf Hf O O O Hf Hf O O Hf O Hf Hf O Hf Hf Hf Hf O O Hf O Hf O O O O O O O O O O Hf O O O O Hf Hf Hf Hf O O O O Hf O Hf O O Hf O O O B O O O B B B O O", "tags": "0100111100100001010001101111000100100000111011001000101111110001101011012121122222111221122212221112111211211122221211112111212221121222222121111111111111", "positions_angstrom": [[7.958, 3.794, 7.385], [6.152, 8.673, 9.818], [5.118, 6.359, 5.085], [9.864, 5.05, 5.834], [2.877, 9.727, 9.262], [0.818, 2.848, 9.549], [3.276, 4.749, 10.68], [6.804, 10.237, 11.754], [9.252, 0.925, 7.536], [0.346, 1.408, 5.403], [4.778, 4.407, 11.211], [6.62, 9.999, 7.399], [1.799, 3.466, 8.347], [5.679, 4.941, 7.173], [5.818, 0.955, 5.226], [1.913, 7.475, 10.724], [1.825, 1.175, 6.081], [6.133, 8.806, 11.496], [1.164, 7.209, 6.292], [4.845, 2.131, 5.776], [5.746, 4.946, 5.541], [6.436, 3.648, 9.422], [7.982, 2.137, 15.84], [1.703, 10.051, 6.086], [1.382, 1.608, 10.466], [4.841, 8.868, 12.453], [8.036, 6.438, 11.592], [7.346, 4.968, 11.552], [5.318, 7.782, 7.414], [0.31, 5.913, 6.866], [3.46, 8.271, 5.74], [2.485, 2.179, 11.487], [8.858, 8.914, 8.565], [5.643, 9.071, 8.348], [2.816, 8.818, 10.573], [2.117, 8.838, 8.165], [7.311, 4.863, 5.076], [4.976, 3.59, 5.024], [1.847, 2.175, 7.369], [2.095, 8.552, 6.566], [9.575, 7.496, 9.175], [5.159, 2.211, 16.328], [8.035, 0.786, 9.821], [9.296, 1.217, 5.906], [5.742, 0.078, 14.436], [3.09, 3.874, 9.277], [4.357, 10.012, 8.666], [9.771, 6.56, 7.891], [8.452, 6.795, 10.051], [6.4, 3.652, 7.857], [5.002, 7.804, 5.814], [8.697, 2.614, 5.33], [0.487, 7.702, 9.902], [8.28, 0.032, 5.357], [1.602, 1.696, 14.789], [6.854, 4.474, 14.677], [1.556, 7.19, 12.213], [8.474, 10.459, 8.554], [7.629, 1.058, 11.458], [9.833, 4.232, 13.532], [6.719, 10.214, 5.761], [3.318, 1.574, 5.503], [5.481, 2.404, 7.286], [0.282, 0.761, 11.246], [1.377, 3.07, 15.567], [8.514, 4.124, 5.888], [2.135, 0.614, 9.44], [6.064, 8.851, 5.137], [6.313, 3.874, 11.009], [6.927, 7.525, 12.008], [1.253, 4.799, 7.598], [4.498, 10.06, 13.546], [6.148, 2.366, 20.152], [9.216, 9.622, 17.763], [7.613, 2.364, 21.545], [7.166, 7.276, 17.373], [9.307, 6.602, 12.51], [0.895, 5.867, 20.155], [0.896, 9.371, 20.152], [0.898, 2.37, 20.162], [8.871, 9.38, 19.954], [3.659, 7.62, 21.911], [4.685, 7.521, 18.447], [4.608, 4.081, 18.257], [2.56, 7.97, 17.106], [6.465, 4.112, 21.974], [3.622, 9.381, 19.955], [1.513, 10.283, 15.131], [10.244, 0.802, 18.279], [3.658, 4.118, 21.922], [5.035, 7.615, 20.445], [7.618, 5.864, 21.544], [2.854, 6.235, 10.168], [1.22, 7.619, 21.964], [8.874, 2.368, 19.962], [5.029, 0.617, 20.444], [6.57, 0.669, 16.172], [2.364, 4.643, 12.122], [9.867, 7.607, 18.248], [10.279, 0.62, 20.447], [7.876, 9.246, 16.234], [8.516, 5.815, 17.898], [0.73, 7.177, 16.663], [6.471, 7.615, 21.97], [3.52, 5.971, 17.767], [3.912, 9.306, 17.79], [7.618, 9.368, 21.541], [9.021, 2.378, 17.751], [2.75, 0.354, 16.978], [4.029, 0.772, 12.544], [2.368, 5.867, 21.541], [6.145, 9.366, 20.155], [2.366, 2.368, 21.549], [8.905, 4.119, 21.918], [2.398, 3.195, 16.781], [1.214, 0.617, 21.973], [9.411, 5.755, 16.128], [7.422, 4.191, 17.421], [0.22, 9.334, 16.41], [4.488, 5.622, 16.1], [8.905, 0.616, 21.919], [9.791, 4.15, 18.436], [4.92, 0.574, 18.375], [3.693, 2.116, 17.782], [6.462, 0.617, 21.97], [3.212, 9.6, 14.406], [3.656, 0.62, 21.918], [1.217, 4.121, 21.976], [10.283, 7.62, 20.442], [5.749, 4.162, 16.256], [0.49, 5.919, 13.292], [10.282, 4.116, 20.45], [1.625, 5.63, 17.435], [8.872, 5.87, 19.958], [8.91, 7.621, 21.911], [3.625, 5.864, 19.958], [2.366, 9.371, 21.539], [3.622, 2.372, 19.963], [5.03, 4.113, 20.449], [8.861, 1.055, 12.483], [6.146, 5.863, 20.159], [8.74, 4.07, 15.069], [5.659, 9.15, 16.718], [10.337, 3.069, 16.107], [0.852, 7.091, 14.746], [3.382, 1.926, 12.494], [7.759, 0.665, 17.892], [0.239, 10.395, 13.498], [3.576, 2.968, 13.382], [6.854, 8.441, 16.764], [10.166, 0.543, 12.492], [2.628, 3.94, 13.301], [6.735, 2.404, 11.594], [1.812, 4.257, 14.375]]}, "structure_after_r2SCAN": {"cell_angstrom": [10.5, 10.5, 27.0], "elements": "O O O O Si O Si O O O O O Si O O Si Si Si O Si Si O O O Si O Si O O Si O O O Si O O O O O Si Si O O Si O O O O O Si Si O O O O O O Si Si O Si O O O Si Si O O Si O O Si O Hf Hf O O O O O O O O O O O O Hf O O Hf Hf O O O Hf Hf O O Hf O Hf Hf O Hf Hf Hf Hf O O Hf O Hf O O O O O O O O O O Hf O O O O Hf Hf Hf Hf O O O O Hf O Hf O O Hf O O O B O O O B B B O O", "tags": "0100111100100001010001101111000100100000111011001000101111110001101011012121122222111221122212221112111211211122221211112111212221121222222121111111111111", "positions_angstrom": [[7.958, 3.794, 7.385], [6.158, 8.676, 9.803], [5.118, 6.359, 5.085], [9.864, 5.05, 5.834], [2.871, 9.739, 9.269], [0.742, 2.826, 9.475], [3.245, 4.784, 10.654], [6.878, 10.147, 11.781], [9.252, 0.925, 7.536], [0.346, 1.408, 5.403], [4.734, 4.44, 11.197], [6.62, 9.999, 7.399], [1.799, 3.466, 8.347], [5.679, 4.941, 7.173], [5.818, 0.955, 5.226], [1.862, 7.466, 10.719], [1.825, 1.175, 6.081], [6.103, 8.774, 11.479], [1.164, 7.209, 6.292], [4.845, 2.131, 5.776], [5.746, 4.946, 5.541], [6.381, 3.624, 9.414], [7.535, 2.117, 15.698], [1.703, 10.051, 6.086], [1.179, 1.51, 10.359], [4.744, 8.862, 12.31], [7.947, 6.406, 11.473], [7.326, 4.912, 11.48], [5.318, 7.782, 7.414], [0.31, 5.913, 6.866], [3.46, 8.271, 5.74], [1.946, 2.036, 11.663], [8.858, 8.914, 8.565], [5.643, 9.071, 8.348], [2.726, 8.834, 10.571], [2.117, 8.838, 8.165], [7.311, 4.863, 5.076], [4.976, 3.59, 5.024], [1.847, 2.175, 7.369], [2.095, 8.552, 6.566], [9.522, 7.481, 9.174], [4.709, 2.18, 16.121], [7.858, 0.8, 9.749], [9.296, 1.217, 5.906], [5.463, 0.107, 14.247], [3.065, 3.842, 9.298], [4.357, 10.012, 8.666], [9.771, 6.56, 7.891], [8.306, 6.781, 9.92], [6.4, 3.652, 7.857], [5.002, 7.804, 5.814], [8.697, 2.614, 5.33], [0.426, 7.671, 9.911], [8.28, 0.032, 5.357], [1.195, 1.562, 14.599], [6.478, 4.389, 14.41], [1.552, 7.098, 12.195], [8.484, 10.463, 8.577], [7.534, 1.049, 11.41], [9.497, 4.303, 13.387], [6.719, 10.214, 5.761], [3.318, 1.574, 5.503], [5.481, 2.404, 7.286], [0.024, 0.495, 10.841], [0.967, 2.944, 15.357], [8.514, 4.124, 5.888], [2.21, 0.674, 9.431], [6.064, 8.851, 5.137], [6.242, 3.844, 11.004], [6.808, 7.431, 11.962], [1.253, 4.799, 7.598], [4.254, 10.034, 13.363], [5.661, 2.306, 19.943], [8.777, 9.56, 17.548], [7.126, 2.304, 21.336], [6.738, 7.259, 17.16], [9.282, 6.661, 12.262], [0.408, 5.806, 19.946], [0.409, 9.311, 19.943], [0.411, 2.31, 19.952], [8.384, 9.32, 19.745], [3.172, 7.56, 21.702], [4.217, 7.456, 18.221], [4.154, 4.028, 18.033], [2.129, 7.998, 16.773], [5.978, 4.052, 21.765], [3.136, 9.321, 19.746], [1.225, 10.14, 14.98], [9.798, 0.742, 18.065], [3.171, 4.058, 21.712], [4.548, 7.555, 20.236], [7.131, 5.803, 21.334], [2.822, 6.254, 10.105], [0.734, 7.559, 21.755], [8.387, 2.307, 19.753], [4.542, 0.557, 20.235], [6.124, 0.654, 16.059], [2.268, 4.575, 11.999], [9.428, 7.561, 18.05], [9.792, 0.559, 20.238], [7.438, 9.229, 16.021], [8.061, 5.783, 17.703], [0.303, 7.148, 16.491], [5.984, 7.554, 21.761], [3.121, 5.874, 17.544], [3.479, 9.236, 17.58], [7.131, 9.308, 21.332], [8.59, 2.316, 17.559], [2.324, 0.304, 16.746], [3.788, 0.71, 12.301], [1.881, 5.806, 21.332], [5.658, 9.306, 19.946], [1.879, 2.308, 21.34], [8.418, 4.058, 21.709], [1.955, 3.139, 16.584], [0.727, 0.556, 21.764], [9.004, 5.74, 15.946], [6.949, 4.214, 17.175], [-0.228, 9.293, 16.181], [4.045, 5.534, 15.837], [8.418, 0.556, 21.71], [9.322, 4.091, 18.208], [4.485, 0.523, 18.136], [3.261, 2.081, 17.581], [5.975, 0.557, 21.761], [2.964, 9.568, 14.199], [3.169, 0.559, 21.708], [0.73, 4.06, 21.767], [9.796, 7.559, 20.233], [5.338, 4.105, 15.966], [0.33, 5.853, 13.163], [9.795, 4.056, 20.241], [1.213, 5.624, 17.275], [8.385, 5.809, 19.749], [8.423, 7.56, 21.702], [3.138, 5.804, 19.749], [1.88, 9.311, 21.33], [3.136, 2.311, 19.754], [4.543, 4.053, 20.24], [8.856, 1.169, 12.306], [5.66, 5.802, 19.95], [8.373, 4.07, 14.89], [5.212, 9.098, 16.489], [9.927, 2.998, 15.864], [0.509, 7.069, 14.577], [3.054, 1.81, 12.442], [7.32, 0.603, 17.732], [0.118, 10.221, 13.16], [3.35, 2.855, 13.295], [6.419, 8.419, 16.541], [10.038, 0.411, 12.205], [2.402, 3.828, 13.169], [6.582, 2.35, 11.575], [1.492, 4.115, 14.164]]}, "run_times": ["melt and quench of 2 cells with the learned potential PET-MAD, 64 runs (154 atoms): 2,157 to 5,452 s each on 4 vCPUs (AMD EPYC, Intel Xeon).", "r²SCAN relaxation, 128 runs (154 atoms): 102 to 802 s each on 16 vCPUs (AMD EPYC, Intel Xeon).", "HSE06 single point, 4 runs (154 atoms): 323 to 417 s each on 16 vCPUs (AMD EPYC)."]}